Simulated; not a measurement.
{"formula": "RbK3Tl4Cl8", "space_group": "R-3m", "property": "refractive index and optical absorption", "method": {"name": "r²SCAN+rVV10 by independent particles, moved to HSE06's gap, without excitons, local fields, phonons or spin–orbit coupling", "program": "dft", "known_error": "In our tests on 54 crystals with direct gaps over 1.2 eV, it missed the refractive index measured below the gap by 3% on average, while Abbe numbers were about a quarter too high, and absorption near the edge was often only half the measured."}, "notes": ["If p, d or f levels of Tl form a band edge, spin–orbit coupling mixes them, which can brighten a weak or forbidden transition, though not one that parity forbids, and can shrink the spread between polarisations.", "The onsets share the error of HSE06's gap. In our tests on ten halides of Tl or Pb, HSE06 without spin–orbit coupling missed the measured gap by 0.3 eV on average, either way.", "In our tests on five halides of Tl or Pb, HSE06's gap with the coupling was 0.4 to 1.0 eV narrower than the measured one.", "Coordinates of k are in the reciprocal axes of the conventional cell.", "The remaining notes are on the crystal's structure and ground state.", "Without spin–orbit coupling, the gap in r²SCAN+rVV10 of a halide of Tl or Pb is typically about 10% too narrow.", "With spin–orbit coupling a gap in r²SCAN+rVV10 is usually too narrow, so it needn't be nearer the real one than the gap without."], "caution": "Some of these results are doubtful; see the notes after them.", "values": {"refractive_index_at_long_wavelengths": 1.8, "electronic_permittivity": 3.25, "refractive_index_at_589_nm": 1.85, "refractive_index_at_589_nm_by_polarisation": {"across c": 1.84, "along c": 1.85}, "birefringence_at_long_wavelengths": 0.007, "birefringence_at_589_nm": 0.008, "abbe_number": 26, "onset_of_direct_absorption_at_1_per_μm_eV": 4.76, "onset_above_band_gap_eV": 0.28, "onset_of_direct_absorption_at_10_per_μm_eV": 5.21, "direct_absorption_at_589_nm_per_μm": 0, "efficiency_of_an_ideal_solar_cell_0.5_μm_thick_by_direct_absorption_percent": 0.0}, "structure": {"cell": {"a": 8.935, "c": 22.15}, "sites": [["Rb", "3a", 0, 0, 0], ["K", "9e", 0.5, 0, 0], ["Tl", "3b", 0, 0, 0.5], ["Tl", "9d", 0.5, 0, 0.5], ["Cl", "6c", 0, 0, 0.2534], ["Cl", "18h", 0.1636, 0.8364, 0.5853]], "relaxed_in": "r²SCAN+rVV10", "starting_structure": "a calculated one from the Alexandria database"}, "ground_state": {"method": "r²SCAN+rVV10", "program": "dft", "energy_above_hull_meV_per_atom": 24, "magnetic_order": "none"}, "notes_on_the_results": {"notes": ["Every transition is moved up by 0.61 eV, which makes the least direct gap 4.47 eV, as in HSE06. That is also its band gap. The calculated cell is nearly 4 copies of a smaller one, whose bands it folds together, so the least direct gap here may be an indirect gap of that smaller cell.", "The transition across r²SCAN+rVV10's least direct gap, at the zone-boundary point k = (0, 0, 1.5) in this cell's folded zone, is weak: its Kane energy 2|p|²/m is 0.49 eV, as a mean over polarisations (0.00 across c and 1.5 along c). The first transition at that point whose mean Kane energy is 1 eV or more lies 0.24 eV higher.", "Some polarisation reaches 1 per μm at 4.59 eV, and at 5.01 eV all of them do, a spread of 0.43 eV. By axis, it is first reached at 5.01 eV across c and 4.59 eV along c.", "Up to 11 eV, the mean ε₂, smoothed by 0.1 eV, has peaks of 2.5 at 5.6 eV, 6.6 at 6.7 eV and 3.0 at 9.3 eV.", "Spin–orbit coupling, which is left out, narrows the band gap by 0.18 eV, and may move the onsets by as much."]}, "run_times": {"this_property": ["HSE06 single point with band energies (16 atoms, 16 k-points, bands at 2 k-points): 28 s on 16 vCPUs (Intel Xeon).", "r²SCAN+rVV10 single point with independent-particle optics (16 atoms, 50 k-points, 161 bands, k·p interpolation between the k-points): 63 s on 4 vCPUs (Intel Xeon).", "r²SCAN+rVV10 single point with independent-particle optics (16 atoms, 50 k-points, 1 k-point for the optics, 43 empty bands): 35 s on 4 vCPUs (Intel Xeon).", "Together these used 14 vCPU-minutes."]}}